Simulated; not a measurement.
{"material": "amorphous SiO₂/largely crystalline HfO₂ with an oxide layer of 50% B and 50% Bi", "family": "dipole layers between amorphous silica and largely crystalline hafnia", "design": {"dopant": "Bi", "codopant": "B", "share": 50}, "added_cations_1e14_per_cm2": {"B": 3.63, "Bi": 3.63}, "method": "Learned potentials made this structure. NEP89 quenched the two films, and PET-MAD relaxed them, and then, with every mass set to 25 u, melted the middle of the stack at 5000 K, held it at 3200 K for 4.5 ps, cooled it to 1400 K in 9 ps and then to 100 K, and relaxed it. r²SCAN at 500 eV (PAW, Γ point, dipole correction) then relaxed it for up to 12 steps, towards 0.12 eV/Å. Atoms tagged 0 stayed where the potentials put them, and those tagged 2 moved as one body. The undoped stacks' and crystalline oxides' values were calculated beforehand in the DFT code, with the same PAW files. A threshold shift is the vacuum step of a blank, which is the same stack with a layer of HfO₂, less this stack's.", "check_against_measurements": "This method missed its check: for six elements, differences between mean shifts were 0.32 V off, where 0.25 was allowed and predicting no change gives 0.44. That supports a large change's direction, and not its size. The other quantities are unchecked. No measured shift was compared for B. No measured shift was compared for Bi.", "limits": "There is no silicon channel, gate metal or fixed charge, and the layer was put at the interface by hand. The potentials have no explicit long-range electrostatics. PET-MAD's energies favour large dipoles more than r²SCAN's do, so it probably exaggerates differences between layers. The slab's free faces can set its gap. The melt's height is fixed by an assumed volume for each oxide, which the added thickness mostly repeats.", "note": "This is one small glass. Its step scatters from glass to glass by 0.6 to 1.2 V, depending on the layer, so only the mean of many is a prediction. A state's shares are as the DFT code divides it among the atoms, and another division would give other shares.", "zero_of_the_shifts": "The blank only adds HfO₂ to HfO₂, which should shift nothing, yet its vacuum step lies 0.26 ± 0.05 V from that of the stack with no layer, for an unknown cause. So the zero of these shifts is unsure by about that much, and those from the blank were mostly more negative than the measured ones.", "threshold_shift_of_all_cells_V": {"mean": -0.601, "standard_error": 0.066, "cells": 128, "mean_from_the_stack_with_no_layer": -0.336}, "r2SCAN": {"vacuum_step_hafnia_less_silica_eV": -0.581, "slab_gap_eV": 3.951, "highest_filled_state_shares": {"Si": 0.02, "O": 0.85, "Hf": 0.02, "B": 0.01, "Bi": 0.1}, "lowest_empty_state_shares": {"Si": 0.01, "O": 0.43, "Hf": 0.05, "B": 0.01, "Bi": 0.51}, "threshold_shift_V": -1.394, "largest_force_left_eV_per_angstrom": 0.098, "dopants": {"B": {"effective_coordination_number": 2.98, "oxygen_bond_angstrom": 1.375, "share_of_its_oxygens_on_Si": 0.0, "share_of_its_oxygens_on_Hf": 0.5}, "Bi": {"effective_coordination_number": 3.86, "oxygen_bond_angstrom": 2.207, "share_of_its_oxygens_on_Si": 0.17, "share_of_its_oxygens_on_Hf": 0.58}}, "Si_O_Si_bridges": 47, "oxygens_on_one_Si": 2, "O_O_bonds": 0}, "structure_from_the_learned_potentials": {"cell_angstrom": [10.5, 10.5, 29.0], "elements": "Si Si O O O Si O Si Si O O Si O O Si O O O O O O Si O O Si Si Si Si O O O Si O O O O Si O Si O O O O O Si O O O Si O O Si O Si O O Si O O O Si O Si O O O O O Si O Si O O O O Hf O Hf O Hf O O Hf O Hf Hf O O Hf O O O Hf O Hf O Hf O O O Hf O Hf O Hf Hf O Hf O O O O O O O O O O O O Hf O O O O Hf Hf O O Hf O O O Hf Hf Hf O Hf O O Hf O O O O O O B O O O O O B O Bi Bi O B O Bi B O Bi", "tags": "01101100010001111011011010111101100111011111110010010011101000001100010021211111222212222112121221111122111221211121212122121212122221222111221111111111111111111111", "positions_angstrom": [[5.265, 9.789, 6.12], [7.539, 5.779, 9.124], [6.205, 3.79, 16.489], [4.364, 3.748, 6.524], [8.657, 5.399, 10.26], [1.756, 4.599, 13.897], [2.082, 4.79, 7.175], [4.171, 7.804, 8.133], [0.012, 1.104, 6.846], [3.705, 9.745, 11.807], [4.382, 6.175, 7.852], [0.307, 8.926, 5.855], [2.952, 1.602, 7.329], [9.648, 1.526, 13.087], [9.098, 8.444, 11.247], [8.225, 3.626, 13.057], [6.69, 5.524, 12.195], [5.263, 8.869, 7.497], [9.984, 3.304, 11.095], [9.378, 9.995, 11.544], [6.665, 4.502, 8.645], [3.766, 8.23, 11.254], [1.792, 2.932, 9.067], [0.81, 10.486, 5.958], [10.32, 0.097, 12.73], [8.231, 9.89, 6.092], [1.044, 6.711, 11.971], [6.46, 6.953, 11.497], [2.978, 4.228, 12.858], [1.333, 0.374, 12.139], [0.596, 0.721, 8.345], [6.857, 3.914, 12.243], [1.31, 6.141, 13.463], [3.448, 6.298, 5.484], [4.139, 8.991, 5.193], [7.64, 8.019, 11.838], [2.794, 0.53, 11.465], [6.902, 3.138, 10.783], [2.056, 1.378, 8.663], [2.337, 7.572, 11.583], [9.289, 8.209, 9.673], [10.198, 7.577, 12.047], [6.497, 6.774, 9.881], [5.492, 3.358, 12.939], [10.102, 4.663, 10.225], [3.528, 1.841, 12.025], [1.498, 8.148, 5.064], [10.365, 4.466, 8.651], [9.722, 3.071, 12.684], [6.758, 9.815, 5.433], [2.825, 8.132, 7.274], [5.808, 3.454, 9.596], [8.307, 6.558, 7.944], [2.994, 7.885, 5.667], [3.973, 8.152, 9.667], [2.746, 0.569, 9.848], [4.093, 3.353, 12.084], [8.932, 0.849, 6.483], [0.791, 5.554, 10.868], [9.318, 9.075, 5.166], [3.603, 5.219, 6.744], [0.397, 2.699, 6.736], [4.455, 2.186, 7.131], [5.073, 0.924, 6.294], [4.496, 3.866, 10.546], [0.42, 3.729, 13.521], [5.297, 2.321, 8.53], [10.45, 8.149, 7.273], [1.056, 3.74, 7.845], [5.02, 7.505, 11.96], [9.045, 8.014, 8.103], [8.076, 9.159, 7.525], [2.108, 5.69, 23.876], [1.997, 4.648, 15.462], [9.104, 5.69, 23.873], [9.258, 8.678, 18.368], [9.166, 9.882, 20.242], [3.87, 5.949, 19.811], [7.229, 5.866, 15.917], [7.382, 0.634, 19.745], [9.097, 2.881, 23.932], [2.103, 0.44, 23.882], [0.355, 1.732, 23.51], [0.359, 0.478, 21.927], [9.152, 3.345, 18.503], [9.11, 9.569, 22.413], [9.109, 0.441, 23.884], [0.354, 3.204, 22.124], [3.856, 6.98, 23.509], [8.618, 3.976, 16.504], [5.512, 4.586, 20.26], [5.605, 8.13, 23.936], [7.312, 5.949, 19.877], [5.601, 0.439, 23.869], [2.199, 8.513, 18.566], [7.364, 0.473, 21.926], [2.107, 4.317, 22.405], [9.254, 4.591, 20.249], [2.032, 4.55, 20.224], [2.191, 1.877, 19.945], [5.601, 3.38, 18.447], [5.564, 9.835, 20.257], [9.101, 4.315, 22.407], [7.342, 5.726, 21.926], [0.354, 5.967, 19.836], [3.872, 0.653, 19.796], [0.436, 9.824, 18.331], [5.599, 4.32, 22.409], [2.108, 2.882, 23.933], [0.501, 7.277, 18.26], [2.106, 8.132, 23.935], [2.508, 0.761, 16.24], [3.904, 9.806, 18.278], [7.432, 1.889, 18.006], [7.36, 8.45, 22.124], [9.057, 1.865, 19.956], [5.601, 5.688, 23.887], [2.151, 9.839, 20.241], [3.844, 0.471, 21.921], [7.362, 9.54, 18.467], [5.606, 9.561, 22.406], [5.598, 2.88, 23.933], [2.126, 7.101, 20.092], [3.857, 8.446, 22.116], [6.477, 0.09, 14.597], [3.851, 1.73, 23.502], [2.062, 3.335, 18.551], [3.853, 3.194, 22.108], [7.359, 4.366, 18.7], [7.355, 6.979, 23.511], [0.359, 8.45, 22.114], [0.36, 5.727, 21.922], [7.348, 3.2, 22.114], [0.348, 0.743, 19.773], [0.359, 6.984, 23.504], [2.107, 9.568, 22.407], [3.86, 5.723, 21.925], [5.556, 8.491, 18.568], [6.335, 8.12, 16.278], [5.611, 7.152, 20.135], [7.351, 1.734, 23.505], [9.111, 8.13, 23.936], [3.822, 4.474, 18.352], [9.011, 7.13, 19.739], [4.364, 9.498, 14.743], [0.365, 2.171, 18.216], [9.224, 7.844, 16.515], [5.219, 10.447, 15.105], [3.874, 7.29, 18.266], [4.928, 0.932, 16.097], [6.857, 6.842, 18.061], [5.576, 1.829, 19.788], [3.75, 2.011, 17.839], [3.7, 1.178, 16.703], [8.667, 10.448, 16.272], [8.166, 8.92, 14.941], [7.569, 1.667, 15.798], [10.311, 9.669, 14.021], [6.813, 6.92, 16.681], [1.946, 8.139, 16.41], [2.256, 9.604, 14.92], [7.357, 4.54, 16.342], [0.425, 4.698, 18.175], [0.529, 6.395, 16.266]]}, "structure_after_r2SCAN": {"cell_angstrom": [10.5, 10.5, 29.0], "elements": "Si Si O O O Si O Si Si O O Si O O Si O O O O O O Si O O Si Si Si Si O O O Si O O O O Si O Si O O O O O Si O O O Si O O Si O Si O O Si O O O Si O Si O O O O O Si O Si O O O O Hf O Hf O Hf O O Hf O Hf Hf O O Hf O O O Hf O Hf O Hf O O O Hf O Hf O Hf Hf O Hf O O O O O O O O O O O O Hf O O O O Hf Hf O O Hf O O O Hf Hf Hf O Hf O O Hf O O O O O O B O O O O O B O Bi Bi O B O Bi B O Bi", "tags": "01101100010001111011011010111101100111011111110010010011101000001100010021211111222212222112121221111122111221211121212122121212122221222111221111111111111111111111", "positions_angstrom": [[5.265, 9.789, 6.12], [7.554, 5.769, 9.131], [7.07, 3.79, 16.617], [4.364, 3.748, 6.524], [8.67, 5.377, 10.259], [1.802, 4.507, 13.872], [2.082, 4.79, 7.175], [4.171, 7.804, 8.133], [0.012, 1.104, 6.846], [3.707, 9.689, 11.806], [4.382, 6.175, 7.852], [0.307, 8.926, 5.855], [2.952, 1.602, 7.329], [9.728, 1.466, 13.08], [9.157, 8.407, 11.263], [8.261, 3.565, 13.048], [6.763, 5.514, 12.204], [5.263, 8.869, 7.497], [9.993, 3.256, 11.076], [9.506, 9.934, 11.593], [6.665, 4.502, 8.645], [3.787, 8.173, 11.257], [1.791, 2.929, 9.067], [0.81, 10.486, 5.958], [10.506, 0.09, 12.701], [8.231, 9.89, 6.092], [1.08, 6.642, 11.996], [6.512, 6.944, 11.516], [2.951, 4.141, 12.748], [1.414, 0.515, 12.003], [0.596, 0.721, 8.345], [6.894, 3.898, 12.251], [1.356, 6.063, 13.478], [3.448, 6.298, 5.484], [4.139, 8.991, 5.193], [7.689, 8.014, 11.848], [2.895, 0.521, 11.396], [6.915, 3.127, 10.782], [2.056, 1.378, 8.663], [2.378, 7.486, 11.58], [9.308, 8.204, 9.676], [10.229, 7.506, 12.064], [6.526, 6.769, 9.897], [5.512, 3.387, 12.937], [10.109, 4.633, 10.231], [3.718, 1.775, 11.949], [1.498, 8.148, 5.064], [10.365, 4.466, 8.651], [9.754, 3.014, 12.666], [6.758, 9.815, 5.433], [2.825, 8.132, 7.274], [5.826, 3.45, 9.594], [8.307, 6.558, 7.944], [2.994, 7.885, 5.667], [3.988, 8.138, 9.668], [2.828, 0.548, 9.781], [4.143, 3.33, 12.047], [8.932, 0.849, 6.483], [0.805, 5.501, 10.882], [9.318, 9.075, 5.166], [3.603, 5.219, 6.744], [0.397, 2.699, 6.736], [4.455, 2.186, 7.131], [5.073, 0.924, 6.294], [4.524, 3.89, 10.525], [0.437, 3.671, 13.521], [5.297, 2.321, 8.53], [10.45, 8.149, 7.273], [1.056, 3.74, 7.845], [5.055, 7.475, 11.967], [9.045, 8.014, 8.103], [8.076, 9.159, 7.525], [2.9, 5.962, 23.965], [2.196, 4.491, 15.394], [9.896, 5.962, 23.962], [10.077, 8.99, 18.266], [9.988, 10.111, 20.278], [4.624, 6.238, 19.914], [7.825, 5.947, 15.953], [8.23, 0.814, 19.845], [9.889, 3.153, 24.021], [2.894, 0.712, 23.971], [1.147, 2.004, 23.599], [1.151, 0.75, 22.016], [9.955, 3.576, 18.65], [9.902, 9.841, 22.502], [9.9, 0.713, 23.973], [1.146, 3.476, 22.213], [4.648, 7.252, 23.598], [9.423, 4.26, 16.659], [6.227, 4.84, 20.339], [6.397, 8.402, 24.025], [8.082, 6.138, 19.943], [6.393, 0.712, 23.958], [2.98, 8.818, 18.637], [8.155, 0.745, 22.015], [2.898, 4.59, 22.494], [10.051, 4.885, 20.347], [2.81, 4.836, 20.322], [3.012, 2.156, 20.069], [6.279, 3.675, 18.514], [6.359, 10.114, 20.364], [9.893, 4.587, 22.496], [8.134, 5.998, 22.015], [1.101, 6.298, 19.92], [4.69, 0.91, 19.895], [1.243, 10.153, 18.382], [6.391, 4.592, 22.498], [2.9, 3.154, 24.022], [1.291, 7.617, 18.333], [2.898, 8.404, 24.023], [3.274, 1.076, 16.319], [4.717, 10.077, 18.38], [8.623, 1.881, 18.067], [8.152, 8.722, 22.213], [9.88, 2.136, 20.163], [6.393, 5.96, 23.976], [2.944, 10.12, 20.324], [4.636, 0.743, 22.01], [8.132, 9.662, 18.608], [6.398, 9.833, 22.494], [6.39, 3.152, 24.022], [2.882, 7.393, 20.184], [4.649, 8.718, 22.205], [7.363, 0.213, 14.994], [4.643, 2.003, 23.591], [2.838, 3.603, 18.682], [4.645, 3.466, 22.197], [8.118, 4.414, 18.91], [8.147, 7.251, 23.599], [1.151, 8.722, 22.203], [1.152, 5.999, 22.01], [8.14, 3.472, 22.203], [1.151, 1.011, 19.887], [1.15, 7.256, 23.593], [2.899, 9.84, 22.496], [4.652, 5.995, 22.014], [6.321, 8.69, 18.672], [7.041, 8.212, 16.444], [6.393, 7.425, 20.272], [8.143, 2.006, 23.594], [9.903, 8.402, 24.025], [4.551, 4.79, 18.4], [9.705, 7.346, 19.628], [5.13, 9.884, 14.754], [1.17, 2.447, 18.351], [9.958, 7.708, 16.581], [6.019, 10.719, 15.316], [4.612, 7.559, 18.365], [5.706, 1.177, 16.284], [7.273, 6.745, 18.139], [6.43, 2.056, 19.707], [4.485, 2.308, 17.932], [4.466, 1.462, 16.811], [9.57, 10.211, 16.473], [8.83, 8.795, 15.046], [8.741, 1.628, 15.982], [10.723, 9.69, 13.985], [7.379, 6.935, 16.784], [2.768, 8.528, 16.478], [3.028, 9.958, 15.001], [8.132, 4.651, 16.423], [1.228, 5.025, 18.256], [1.324, 6.546, 16.398]]}, "run_times": ["melt and quench of 2 cells with the learned potential PET-MAD, 64 runs (164 atoms): 2,165 to 8,249 s each on 4 vCPUs (AMD EPYC, Intel Xeon).", "r²SCAN relaxation, 128 runs (164 atoms): 113 to 926 s each on 16 vCPUs (AMD EPYC, Intel Xeon).", "HSE06 single point, 4 runs (164 atoms): 850 to 1,168 s each on 16 vCPUs (Intel Xeon)."]}